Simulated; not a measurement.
{"material": "amorphous SiO₂/largely crystalline HfO₂ with an oxide layer of 50% Be and 50% Nb, at 10.9×10¹⁴ cations/cm²", "family": "thinner and thicker dipole layers between amorphous silica and largely crystalline hafnia", "design": {"dopant": "Nb", "codopant": "Be", "share": 50, "cations": 12}, "added_cations_1e14_per_cm2": {"Be": 5.44, "Nb": 5.44}, "method": "Learned potentials made this structure. NEP89 quenched the two films, and PET-MAD relaxed them, and then, with every mass set to 25 u, melted the middle of the stack at 5000 K, held it at 3200 K for 4.5 ps, cooled it to 1400 K in 9 ps and then to 100 K, and relaxed it. r²SCAN at 500 eV (PAW, Γ point, dipole correction) then relaxed it for up to 12 steps, towards 0.12 eV/Å. Atoms tagged 0 stayed where the potentials put them, and those tagged 2 moved as one body. The undoped stacks' and crystalline oxides' values were calculated beforehand in the DFT code, with the same PAW files. A threshold shift is the vacuum step of a blank, which is the same stack with a layer of HfO₂, less this stack's. The blank's layer has as many cations as this one. What HSE06 adds to the blank is taken from a blank with eight. No cell was tested for whether bonds still join the silica to the hafnia.", "check_against_measurements": "At this dose the method failed its check. With La, Al and Y, mean shifts from the blank were 0.37 V off, where predicting no shift gives 0.29, though the three came out in the measured order. From the stack with no layer, which wasn't the check's zero, they were 0.20 V off. The measured values were interpolated or scaled from other doses, and the other elements and quantities are unchecked at this one. No measured shift was compared for Be. No measured shift was compared for Nb.", "limits": "There is no silicon channel, gate metal or fixed charge, and the layer was put at the interface by hand. The potentials have no explicit long-range electrostatics. PET-MAD's energies favour large dipoles more than r²SCAN's do, so it probably exaggerates differences between layers. The slab's free faces can set its gap. The melt's height is fixed by an assumed volume for each oxide, which the added thickness mostly repeats.", "note": "This is one small glass. Its step scatters from glass to glass by 0.6 to 1.2 V, depending on the layer, so only the mean of many is a prediction. A state's shares are as the DFT code divides it among the atoms, and another division would give other shares.", "zero_of_the_shifts": "The blank only adds HfO₂ to HfO₂, which should shift nothing, yet its vacuum step lies 0.41 ± 0.05 V from that of the stack with no layer, for an unknown cause. So the zero of these shifts is unsure by about that much, and those from the blank were mostly more negative than the measured ones. This layer's mean shift is negative from the blank and positive from the stack with no layer, so the calculation doesn't show which way it moves a threshold.", "threshold_shift_of_all_cells_V": {"mean": -0.128, "standard_error": 0.07, "cells": 126, "mean_from_the_stack_with_no_layer": 0.292}, "r2SCAN": {"vacuum_step_hafnia_less_silica_eV": -1.257, "slab_gap_eV": 3.212, "highest_filled_state_shares": {"O": 0.94, "Si": 0.0, "Hf": 0.06, "Nb": 0.0, "Be": 0.0}, "lowest_empty_state_shares": {"O": 0.31, "Si": 0.01, "Hf": 0.01, "Nb": 0.66, "Be": 0.01}, "threshold_shift_V": -0.613, "largest_force_left_eV_per_angstrom": 0.061, "dopants": {"Be": {"effective_coordination_number": 3.36, "oxygen_bond_angstrom": 1.594, "share_of_its_oxygens_on_Si": 0.17, "share_of_its_oxygens_on_Hf": 0.61}, "Nb": {"effective_coordination_number": 4.52, "oxygen_bond_angstrom": 1.909, "share_of_its_oxygens_on_Si": 0.26, "share_of_its_oxygens_on_Hf": 0.44}}, "Si_O_Si_bridges": 43, "oxygens_on_one_Si": 10, "O_O_bonds": 0}, "structure_from_the_learned_potentials": {"cell_angstrom": [10.5, 10.5, 30.0], "elements": "O Si Si O Si Si O O O O O O O O Si Si O Si O O Si O Si O O O O O O O O O Si Si Si Si O Si O O O O O O O O O Si Si Si O O Si O Si Si Si O O Si O Si O O O O O O O O Si O O O O Hf O Hf Hf O O Hf O O Hf O O O O O O O O O Hf O O O O Hf Hf O Hf Hf Hf O O Hf O Hf O O Hf Hf Hf O Hf O Hf Hf O Hf O O O O O O O O O O O O Hf O O Hf O O Hf Hf O O Nb O Nb Be O O Be O O O Be Nb O O Be O O O Nb O O O O O O O Nb Nb O O O Be Be", "tags": "001111010100100111101010100001111000001110011111100001000101111000001001212112212111211222221112121212211222212222211212111111122121111222211212111111111111111111111111111111111", "positions_angstrom": [[3.792, 8.636, 7.822], [7.759, 6.128, 6.089], [9.052, 1.04, 9.503], [5.558, 9.854, 12.466], [10.497, 8.761, 9.085], [2.198, 9.63, 11.188], [2.529, 9.743, 5.893], [3.925, 5.062, 9.981], [0.84, 8.974, 7.696], [9.712, 7.338, 9.196], [9.82, 1.981, 8.225], [0.315, 0.647, 6.205], [1.08, 8.872, 10.304], [5.934, 2.507, 5.799], [5.158, 8.145, 8.564], [6.877, 10.184, 13.394], [8.084, 3.33, 11.875], [3.105, 1.373, 9.205], [7.436, 0.98, 10.111], [5.305, 6.587, 8.181], [1.25, 9.754, 14.043], [7.894, 6.068, 7.7], [6.184, 5.876, 12.744], [7.062, 10.428, 5.753], [6.343, 3.21, 9.834], [6.581, 5.103, 5.641], [7.075, 1.338, 7.951], [5.059, 8.904, 5.516], [7.426, 7.683, 5.68], [5.298, 8.461, 10.137], [3.3, 8.575, 11.743], [7.794, 8.845, 13.204], [7.412, 4.146, 10.666], [0.003, 4.905, 6.228], [1.467, 10.311, 6.978], [2.9, 5.617, 6.022], [6.392, 8.9, 7.821], [5.436, 4.038, 6.106], [5.336, 7.242, 12.556], [7.601, 6.163, 13.466], [9.701, 1.492, 10.95], [0.161, 3.307, 6.075], [8.515, 2.015, 5.902], [6.496, 5.326, 11.268], [0.944, 2.194, 16.93], [1.525, 10.199, 12.535], [2.643, 2.821, 9.748], [8.866, 1.965, 12.303], [6.201, 1.708, 9.218], [7.073, 1.446, 6.332], [10.377, 5.223, 7.827], [4.625, 1.343, 8.53], [3.629, 8.592, 6.186], [8.605, 4.856, 9.818], [6.535, 8.962, 6.182], [9.963, 1.967, 6.605], [4.356, 5.309, 8.446], [1.34, 5.052, 10.781], [9.2, 5.596, 5.507], [2.682, 4.191, 10.635], [3.002, 0.3, 10.422], [4.919, 8.555, 11.713], [9.448, 9.998, 9.18], [1.372, 5.433, 5.554], [4.016, 4.548, 5.435], [2.956, 5.472, 7.648], [5.168, 4.098, 7.722], [2.117, 0.875, 8.052], [9.84, 2.249, 13.558], [3.246, 7.139, 5.614], [9.157, 5.873, 8.68], [3.112, 3.797, 12.181], [4.316, 7.424, 24.565], [0.223, 9.206, 16.864], [0.818, 10.238, 24.52], [4.36, 7.806, 19.196], [4.201, 9.038, 20.876], [0.818, 3.618, 23.03], [4.318, 8.87, 23.043], [2.255, 4.177, 18.544], [6.07, 5.033, 22.548], [2.564, 5.04, 20.452], [7.835, 9.119, 20.874], [7.864, 6.377, 20.661], [4.317, 3.617, 23.032], [9.25, 7.106, 15.423], [9.072, 0.306, 15.624], [6.07, 10.283, 22.558], [0.817, 4.984, 24.505], [7.815, 10.237, 24.519], [7.82, 4.984, 24.505], [2.568, 5.032, 22.549], [7.836, 3.843, 20.842], [7.462, 5.317, 16.697], [2.612, 10.445, 20.414], [7.815, 2.18, 24.561], [6.48, 10.437, 14.987], [7.815, 7.424, 24.563], [0.858, 9.138, 21.022], [6.066, 6.28, 24.135], [1.937, 8.12, 16.964], [4.315, 2.178, 24.563], [0.818, 8.871, 23.045], [0.818, 2.411, 19.029], [9.971, 2.152, 15.551], [2.568, 2.503, 22.748], [9.568, 7.757, 22.753], [7.817, 8.871, 23.044], [9.566, 10.284, 22.563], [7.834, 2.543, 19.002], [6.066, 7.757, 22.752], [2.567, 10.284, 22.561], [9.566, 6.278, 24.135], [9.566, 1.036, 24.144], [2.567, 6.279, 24.135], [9.794, 8.717, 19.252], [9.593, 5.196, 20.338], [0.817, 2.18, 24.56], [7.788, 7.818, 19.257], [6.067, 1.032, 24.142], [1.351, 0.551, 15.014], [9.623, 10.398, 20.509], [4.16, 6.349, 20.462], [4.342, 0.995, 20.446], [0.849, 3.841, 20.811], [6.015, 8.964, 19.061], [6.092, 6.464, 18.747], [9.566, 2.505, 22.749], [4.321, 10.236, 24.517], [3.411, 6.842, 17.691], [4.318, 4.983, 24.505], [7.818, 1.158, 20.505], [6.421, 3.932, 18.754], [0.836, 1.149, 20.636], [6.051, 5.075, 20.412], [9.568, 5.032, 22.547], [6.065, 2.504, 22.749], [7.816, 3.619, 23.03], [2.568, 7.758, 22.753], [4.307, 3.943, 20.902], [6.032, 0.049, 20.385], [2.567, 1.034, 24.143], [9.738, 0.8, 18.642], [0.817, 7.424, 24.564], [9.236, 5.652, 16.675], [10.243, 9.112, 14.145], [7.358, 0.403, 16.661], [0.852, 8.011, 19.91], [6.525, 0.956, 18.299], [7.717, 0.937, 12.857], [1.002, 5.954, 11.95], [8.149, 2.189, 16.796], [8.12, 9.354, 17.47], [2.228, 8.628, 19.04], [9.705, 9.688, 17.97], [9.002, 7.442, 13.583], [9.192, 6.275, 18.51], [2.611, 3.896, 15.246], [6.144, 5.099, 17.622], [10.202, 6.75, 12.403], [9.843, 4.145, 15.818], [4.027, 1.811, 16.266], [2.618, 0.92, 16.669], [2.124, 6.121, 13.065], [4.682, 4.765, 17.03], [3.26, 9.657, 16.771], [3.412, 6.289, 15.092], [2.376, 1.046, 18.637], [5.28, 4.845, 13.61], [2.113, 8.509, 14.675], [3.384, 4.759, 13.807], [2.915, 5.072, 16.872], [1.149, 6.234, 16.718], [9.603, 3.628, 18.886], [0.87, 6.419, 20.254], [2.51, 7.13, 14.182], [9.882, 9.517, 15.612]]}, "structure_after_r2SCAN": {"cell_angstrom": [10.5, 10.5, 30.0], "elements": "O Si Si O Si Si O O O O O O O O Si Si O Si O O Si O Si O O O O O O O O O Si Si Si Si O Si O O O O O O O O O Si Si Si O O Si O Si Si Si O O Si O Si O O O O O O O O Si O O O O Hf O Hf Hf O O Hf O O Hf O O O O O O O O O Hf O O O O Hf Hf O Hf Hf Hf O O Hf O Hf O O Hf Hf Hf O Hf O Hf Hf O Hf O O O O O O O O O O O O Hf O O Hf O O Hf Hf O O Nb O Nb Be O O Be O O O Be Nb O O Be O O O Nb O O O O O O O Nb Nb O O O Be Be", "tags": "001111010100100111101010100001111000001110011111100001000101111000001001212112212111211222221112121212211222212222211212111111122121111222211212111111111111111111111111111111111", "positions_angstrom": [[3.792, 8.636, 7.822], [7.759, 6.128, 6.089], [9.045, 1.042, 9.492], [5.572, 9.882, 12.408], [10.502, 8.758, 9.081], [2.23, 9.618, 11.135], [2.529, 9.743, 5.893], [3.924, 5.061, 9.974], [0.84, 8.974, 7.696], [9.703, 7.344, 9.184], [9.82, 1.981, 8.225], [0.315, 0.647, 6.205], [1.115, 8.842, 10.272], [5.934, 2.507, 5.799], [5.158, 8.145, 8.564], [6.918, 10.178, 13.3], [8.066, 3.363, 11.875], [3.116, 1.366, 9.189], [7.425, 0.958, 10.104], [5.305, 6.587, 8.181], [1.285, 9.758, 13.937], [7.894, 6.068, 7.7], [6.218, 5.895, 12.685], [7.062, 10.428, 5.753], [6.346, 3.203, 9.825], [6.581, 5.103, 5.641], [7.075, 1.338, 7.951], [5.059, 8.904, 5.516], [7.426, 7.683, 5.68], [5.316, 8.466, 10.126], [3.318, 8.569, 11.728], [7.857, 8.869, 13.003], [7.409, 4.156, 10.642], [0.003, 4.905, 6.228], [1.467, 10.311, 6.978], [2.9, 5.617, 6.022], [6.392, 8.9, 7.821], [5.436, 4.038, 6.106], [5.363, 7.263, 12.541], [7.649, 6.185, 13.376], [9.689, 1.535, 10.919], [0.161, 3.307, 6.075], [8.515, 2.015, 5.902], [6.498, 5.365, 11.195], [1.021, 2.163, 16.827], [1.544, 10.245, 12.442], [2.643, 2.812, 9.704], [8.867, 2.002, 12.272], [6.199, 1.7, 9.218], [7.073, 1.446, 6.332], [10.377, 5.223, 7.827], [4.625, 1.343, 8.53], [3.629, 8.592, 6.186], [8.618, 4.843, 9.804], [6.535, 8.962, 6.182], [9.963, 1.967, 6.605], [4.356, 5.309, 8.446], [1.322, 5.028, 10.696], [9.2, 5.596, 5.507], [2.67, 4.18, 10.584], [3.051, 0.277, 10.384], [4.936, 8.566, 11.695], [9.463, 9.998, 9.202], [1.372, 5.433, 5.554], [4.016, 4.548, 5.435], [2.956, 5.472, 7.648], [5.168, 4.098, 7.722], [2.117, 0.875, 8.052], [9.876, 2.258, 13.498], [3.246, 7.139, 5.614], [9.157, 5.873, 8.68], [3.112, 3.767, 12.117], [4.39, 7.311, 24.407], [0.297, 9.16, 16.731], [0.892, 10.125, 24.362], [4.439, 7.725, 19.036], [4.276, 8.934, 20.717], [0.892, 3.505, 22.872], [4.392, 8.757, 22.885], [2.334, 4.113, 18.41], [6.144, 4.92, 22.39], [2.647, 4.954, 20.314], [7.9, 9.016, 20.718], [7.94, 6.282, 20.501], [4.391, 3.504, 22.874], [9.323, 7.12, 15.279], [9.13, 0.252, 15.517], [6.144, 10.17, 22.4], [0.891, 4.87, 24.347], [7.889, 10.124, 24.362], [7.894, 4.872, 24.347], [2.642, 4.919, 22.391], [7.892, 3.742, 20.688], [7.528, 5.312, 16.543], [2.68, 10.348, 20.265], [7.889, 2.067, 24.403], [6.532, 10.338, 14.899], [7.889, 7.311, 24.406], [0.935, 9.03, 20.869], [6.141, 6.167, 23.977], [2.011, 8.065, 16.793], [4.39, 2.065, 24.405], [0.892, 8.758, 22.887], [0.891, 2.326, 18.911], [10.03, 2.11, 15.479], [2.642, 2.39, 22.59], [9.642, 7.644, 22.596], [7.891, 8.758, 22.886], [9.64, 10.17, 22.406], [7.904, 2.467, 18.876], [6.141, 7.644, 22.594], [2.641, 10.171, 22.403], [9.641, 6.165, 23.977], [9.64, 0.923, 23.986], [2.641, 6.166, 23.977], [9.868, 8.629, 19.104], [9.67, 5.111, 20.185], [0.891, 2.067, 24.402], [7.855, 7.734, 19.102], [6.141, 0.919, 23.984], [1.407, 0.543, 14.916], [9.692, 10.308, 20.364], [4.227, 6.26, 20.292], [4.418, 0.888, 20.309], [0.934, 3.746, 20.662], [6.089, 8.883, 18.894], [6.155, 6.385, 18.596], [9.64, 2.392, 22.592], [4.395, 10.123, 24.359], [3.48, 6.798, 17.518], [4.392, 4.87, 24.348], [7.899, 1.06, 20.376], [6.51, 3.871, 18.58], [0.898, 1.046, 20.505], [6.117, 4.98, 20.249], [9.642, 4.919, 22.39], [6.14, 2.391, 22.591], [7.89, 3.506, 22.873], [2.642, 7.645, 22.595], [4.385, 3.849, 20.737], [6.107, -0.05, 20.24], [2.641, 0.921, 23.985], [9.798, 0.717, 18.496], [0.891, 7.311, 24.406], [9.307, 5.636, 16.51], [10.282, 9.122, 14.02], [7.433, 0.333, 16.547], [0.92, 7.928, 19.746], [6.598, 0.886, 18.176], [7.721, 0.976, 12.828], [1.038, 5.964, 11.846], [8.221, 2.13, 16.682], [8.199, 9.271, 17.334], [2.292, 8.557, 18.878], [9.771, 9.61, 17.837], [9.048, 7.467, 13.441], [9.269, 6.193, 18.356], [2.651, 3.869, 15.138], [6.216, 5.054, 17.467], [10.25, 6.784, 12.266], [9.904, 4.112, 15.7], [4.103, 1.776, 16.14], [2.699, 0.881, 16.549], [2.178, 6.118, 12.926], [4.736, 4.722, 16.899], [3.328, 9.616, 16.625], [3.437, 6.287, 14.961], [2.456, 0.993, 18.518], [5.322, 4.843, 13.533], [2.149, 8.496, 14.534], [3.423, 4.75, 13.708], [2.966, 5.011, 16.762], [1.192, 6.184, 16.613], [9.675, 3.539, 18.764], [0.943, 6.336, 20.095], [2.572, 7.134, 14.017], [9.92, 9.451, 15.504]]}, "run_times": ["melt and quench of 2 cells with the learned potential PET-MAD, 64 runs (177 atoms): 2,100 to 5,420 s each on 4 vCPUs (AMD EPYC, Intel Xeon).", "r²SCAN relaxation, 127 runs (177 atoms): 115 to 738 s each on 16 vCPUs (AMD EPYC, Intel Xeon).", "HSE06 single point, 4 runs (177 atoms): 435 to 541 s each on 16 vCPUs (AMD EPYC)."]}